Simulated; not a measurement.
{"formula": "K2Pu2O7", "space_group": "P2_1/m", "property": "orbital make-up of the electronic states", "method": {"name": "r²SCAN+U (U = 1 eV on Pu), with Löwdin's projections of the states", "program": "dft", "known_error": "We haven't tested it with a U on an f shell, and without a U another choice of orbitals often changes a share by 10 to 60% of itself, and typically moves a centre by 0.1 eV, or by 0.3 for an early metal's d and 0.7 for a metal's p."}, "notes": ["The DFT code projects the states on free atoms' orbitals, made orthogonal by Löwdin's method, and our own script averages over energy, so counts and shares are approximate.", "A shell's centre is the mean energy of the middle 80% of its filled states, over all its element's atoms, and its marks are the means around their 10% and 90% points. Its count includes its share of the bonds, so a formally empty shell has one too.", "What a shell has below the lowest energy that is counted, as in the 2s bands of N, O and F, is left out, so its count can be short.", "Energies are from the valence-band top, and states are counted down to −12 eV, or −17 for K 3p. A shell may have gaps between its marks, so its centre is a mean and needn't be a level. Weight in a distant band can pull a mark far out, and the centre too.", "The U lowers the filled states of the shell that it acts on and raises the empty ones, so these figures depend on its size.", "In reality the 5f states of Pu are much changed by spin–orbit coupling and by correlation, which are left out, so their figures are only a rough guide.", "The shares of the highest filled and the lowest empty state are means over any states that are degenerate with them. Those within 0.3 eV can differ, since a flatter band nearby can outweigh that state.", "The rest of the states lies in shells that aren't named, such as most elements' outer s, or in no orbital, as between the atoms. Most metals' empty p shells aren't projected on, so their neighbours' counts and shares take in part of that weight.", "The d shell of Pu is wide enough to take in part of the neighbours' states, so its weight in the filled states can be too high.", "The remaining notes are on the crystal's structure and ground state.", "r²SCAN+U can choose the wrong magnetic order, or give one to a crystal that really has none."], "caution": "The crystal's structure or ground state is in some doubt; see the notes after the results.", "values": {"filled_shells": {"K 3p": {"electrons_per_atom": 6.0, "centre_eV": -12.39, "lower_mark_eV": -12.7, "upper_mark_eV": -12.2}, "Pu 6d": {"electrons_per_atom": 1.5, "centre_eV": -3.97, "lower_mark_eV": -4.8, "upper_mark_eV": -2.6}, "Pu 5f": {"electrons_per_atom": 4.7, "centre_eV": -2.44, "lower_mark_eV": -3.8, "upper_mark_eV": -0.9}, "O 2p": {"electrons_per_atom": 4.5, "centre_eV": -3.07, "lower_mark_eV": -4.6, "upper_mark_eV": -1.1}}, "shares_within_0.3_eV_of_the_valence_band_top_percent": {"O 2p": 48, "Pu 5f": 47, "Pu 6d": 1, "the rest": 4}, "shares_within_0.3_eV_of_the_conduction_band_bottom_percent": {"Pu 5f": 85, "O 2p": 12, "Pu 6d": 1, "the rest": 2}, "shares_of_the_highest_filled_state_percent": {"O 2p": 49, "Pu 5f": 46, "the rest": 4}, "shares_of_the_lowest_empty_state_percent": {"Pu 5f": 88, "O 2p": 9, "Pu 6d": 1, "the rest": 2}, "other_spins_edge_below_the_valence_band_top_eV": 0.74, "other_spins_edge_above_the_conduction_band_bottom_eV": 0.51, "top_and_bottom_have_opposite_spins": false}, "structure": {"cell": {"a": 6.869, "b": 7.894, "c": 6.911, "beta": 110.01}, "sites": [["K", "2a", 0, 0, 0], ["K", "2e", 0.0052, 0.25, 0.4639], ["Pu", "2d", 0.5, 0, 0.5], ["Pu", "2e", 0.4835, 0.25, 0.9585], ["O", "2e", 0.2039, 0.25, 0.8692], ["O", "2e", 0.4422, 0.25, 0.6036], ["O", "2e", 0.7636, 0.25, 0.0509], ["O", "4f", 0.2181, 0.5292, 0.4049], ["O", "4f", 0.4816, 0.0467, 0.1793]], "relaxed_in": "r²SCAN+U (U = 1 eV on Pu)", "starting_structure": "a guess, made by putting other elements into another crystal's structure, and relaxing or resizing it with learned potentials"}, "ground_state": {"method": "r²SCAN+U", "program": "dft", "energy_above_hull_meV_per_atom": 14, "magnetic_order": "ferromagnetic", "kind_of_order_is_decided_in_this_method": false}, "notes_on_the_results": {"notes": ["The highest energy at which K 3p holds most of the states is −12.01 eV, and the next band begins 6.95 eV above that.", "The remaining notes are on the crystal's structure and ground state.", "The crystal's relaxation began in space group P2_1 with 22 atoms in the primitive cell, and ended within 0.03 Å of the higher symmetry of space group P2_1/m.", "Started from a learned potential's guess instead, DFT relaxes the crystal into another form, with space group P2_1/m and 16.27 Å³ per atom, which is 16 meV per atom lower.", "The crystal lies 14 meV per atom above another structure of this formula, one built by analogy with a form of K₂U₂O₇, in space group P-1.", "The ground state's moments on plutonium are the spins alone, without the orbital moments that spin–orbit coupling brings. The real moments on plutonium, and their order, may be quite different, or they may vanish.", "The magnetic order is undecided, since the lowest states are too close to rank with confidence.", "The electrons with a U may settle in several states, and this is the lowest that a search found in this cell."]}, "run_times": {"this_property": ["r²SCAN+U single point with density of states (22 atoms, 100 k-points, 567-point k-mesh for the density of states, spin-polarised): 7.6 min on 16 vCPUs (Intel Xeon)."]}}